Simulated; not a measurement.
{"formula": "TcBr3", "space_group": "Pmmn", "property": "refractive index and optical absorption", "method": {"name": "r²SCAN+rVV10 by independent particles, moved to HSE06's gap, without excitons, local fields, phonons or spin–orbit coupling", "program": "dft", "known_error": "We have no test on magnets, and in our tests on 54 other crystals with direct gaps over 1.2 eV, it missed the refractive index measured below the gap by 3% on average."}, "notes": ["The onsets share the error of HSE06's gap. In our one test on a magnet of a 4d or 5d metal HSE06's gap was about 2 eV wider than the measured one, and in 44 magnetic insulators of 3d metals it missed by 0.7 eV on average.", "The remaining notes are on the crystal's structure and ground state.", "A real form can lie above another if it is made at high pressure or temperature. DFT can also misrank two forms, as r²SCAN puts rutile above anatase, and hcp Co above bcc.", "Without a U, the gap in r²SCAN+rVV10 of a compound with moments on an open d shell can be several times too narrow.", "r²SCAN+rVV10 can choose the wrong magnetic order, or give one to a crystal that really has none."], "caution": "Some of these results are doubtful; see the notes after them.", "values": {"refractive_index_at_long_wavelengths": 2.54, "electronic_permittivity": 6.43, "refractive_index_at_589_nm": 2.37, "refractive_index_at_589_nm_by_polarisation": {"along a": 2.15, "along b": 2.39, "along c": 2.57}, "birefringence_at_long_wavelengths": 0.684, "birefringence_at_589_nm": 0.425, "abbe_number": null, "onset_of_direct_absorption_at_1_per_μm_eV": 1.54, "onset_above_band_gap_eV": 0.03, "onset_of_direct_absorption_at_10_per_μm_eV": 1.65, "direct_absorption_at_589_nm_per_μm": 5.2, "efficiency_of_an_ideal_solar_cell_0.5_μm_thick_by_direct_absorption_percent": 29.7}, "structure": {"origin_choice": 2, "cell": {"a": 6.026, "b": 11.197, "c": 6.47}, "sites": [["Tc", "4f", 0.023, 0.25, 0.242], ["Br", "2a", 0.25, 0.25, 0.9167], ["Br", "2b", 0.25, 0.75, 0.4559], ["Br", "4e", 0.25, 0.0869, 0.404], ["Br", "4e", 0.25, 0.599, 0.9086]], "relaxed_in": "r²SCAN+rVV10", "starting_structure": "a measured one from the Crystallography Open Database"}, "ground_state": {"method": "r²SCAN+rVV10", "program": "dft", "energy_above_hull_meV_per_atom": 31, "magnetic_order": "antiferromagnetic"}, "notes_on_the_results": {"notes": ["Every transition is moved up by 1.04 eV, which makes the least direct gap 1.53 eV, as in HSE06. That is also its band gap, to within 0.02 eV.", "The transition across r²SCAN+rVV10's least direct gap is weak: its Kane energy 2|p|²/m is 0.01 eV, as a mean over polarisations (0.00 along a, 0.02 along b and 0.01 along c). That is summed over the 2 transitions within about 0.03 eV of the lowest. The first transition at that point whose mean Kane energy is 1 eV or more lies 1.60 eV higher.", "The polarisations' onsets lie close together: their spread, from where one reaches 1 per μm to where all do, is 0.01 eV.", "Up to 9 eV, the mean ε₂, smoothed, has 5 peaks, of which the lowest in energy and the most prominent are 6.3 at 1.8 eV, 5.8 at 3.2 eV, 5.1 at 5.0 eV and 6.5 at 5.7 eV.", "Light of 589 nm lies above the direct gap, so the index there is the real part of a complex one, which we haven't tested and which can change fast with the wavelength. The mean index rises by 0.9416 from 656 to 486 nm, for an Abbe number of 1.5, which doesn't count, since the crystal absorbs at or near those wavelengths.", "Sunlight (AM1.5G) offers 28.7 mA/cm² above the band gap of 1.51 eV, of which a film 500 nm thick on a mirror, with no reflection at its front, absorbs 26.7. With only the radiative loss of a perfect absorber with that gap, a film's efficiency would be 29.7%. That is as uncertain as the absorption near the edge.", "The shift exceeds the gap that it corrects, so the strength of the absorption near the edge is uncertain. Where that absorption is strong, the index is uncertain too, even at long wavelengths. In a magnet one shift for all transitions is crude, and those within an ion's own shell, which colour many such crystals, are missing. Its magnetic order, with its orbitals, has less symmetry than the given structure, and so adds to any difference between polarisations. Domains, or warmth, would average that part out. Local fields would lower the index and the absorption most for light polarised perpendicular to its chains.", "The order of its spins splits polarisations that the given structure makes alike, so the spread of the onsets is unsure, and the birefringence may owe something to that order.", "The remaining notes are on the crystal's structure and ground state.", "Another structure of this formula, one built by analogy with a form of TcCl₃, in space group R-3m, lies 22 meV per atom below the crystal.", "In its magnetic order, a distortion shifts atoms by up to 0.04 Å, which is averaged out in the structure that is given."]}, "run_times": {"this_property": ["HSE06 single point with band energies (32 atoms, 9 k-points, bands at 7 k-points, spin-polarised): 1.7 min on 32 vCPUs (AMD EPYC).", "r²SCAN+rVV10 single point with independent-particle optics, 2 runs (32 atoms, 45 k-points, spin-polarised): 2.9 min (1 k-point for the optics, 81 empty bands) and 68 min (195 empty bands) on 16 vCPUs (AMD EPYC).", "Together these used 20 vCPU-hours."]}}